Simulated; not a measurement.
{"formula": "Se2Br2", "space_group": "P2_1/c", "property": "spin–orbit splittings at the band edges", "method": {"name": "r²SCAN with spin–orbit coupling", "program": "dft", "known_error": "In our tests on 11 semiconductors with no atom heavier than tellurium, r²SCAN's split-off energies were typically 5% under the measured ones (in Carrier and Wei, arXiv:cond-mat/0403409), while its gaps are usually too narrow, and its spin splittings have had only one test against measurement (Sakano et al., arXiv:1205.3005)."}, "notes": ["The bands, and so the gap, were made self-consistent with spin–orbit coupling, with no atom moved.", "The crystal has an inversion, which with time reversal keeps every level twofold, so no band's spins are split.", "Coordinates of k are in the reciprocal axes of the conventional cell.", "The remaining notes are on the crystal's structure and ground state.", "A real form can lie above another if it is made at high pressure or temperature. DFT can also misrank two forms, as r²SCAN puts rutile above anatase, and hcp Co above bcc."], "caution": "The crystal's structure or ground state is in some doubt; see the notes after the results.", "values": {"r²SCAN_gap_without_the_coupling_eV": 1.81, "r²SCAN_gap_with_the_coupling_eV": 1.77, "valence_top_at": "near k = (0.46, 0, −0.42)", "conduction_bottom_at": "zone-boundary point k = (0, 0.5, 0.5)", "valence_spin_splitting_meV": 0, "valence_spin_splitting_coefficient_α_eV_Å": 0, "conduction_spin_splitting_meV": 0, "conduction_spin_splitting_coefficient_α_eV_Å": 0}, "structure": {"cell": {"a": 7.347, "b": 14.042, "c": 4.911, "beta": 95.43}, "sites": [["Se", "4e", 0.1063, 0.139, 0.4203], ["Se", "4e", 0.2938, 0.0441, 0.681], ["Br", "4e", 0.1678, 0.645, 0.8456], ["Br", "4e", 0.454, 0.1492, 0.0146]], "relaxed_in": "r²SCAN+rVV10", "starting_structure": "a measured one from the Crystallography Open Database"}, "ground_state": {"method": "r²SCAN+rVV10", "program": "dft", "energy_above_hull_meV_per_atom": 10, "magnetic_order": "none"}, "notes_on_the_results": {"notes": ["Without the coupling, neither edge is a threefold level that lies clear of the other bands, so no split-off energy is given.", "The remaining notes are on the crystal's structure and ground state.", "Another structure of this formula, a measured one (COD 7222752) in space group Aea2, lies 9 meV per atom below the crystal.", "In our tests on crystals of molecules, so narrow a gap in r²SCAN+rVV10 was typically 25 to 40% narrower than HSE06's, which may itself be too narrow."]}, "run_times": {"this_property": ["r²SCAN single point (16 atoms, 20 k-points): 14 s on 4 vCPUs (Intel Xeon).", "r²SCAN single point (16 atoms, 80 k-points): 17 s on 16 vCPUs (Intel Xeon).", "r²SCAN single point with band energies, 2 runs (16 atoms, 20 k-points): 10 s (bands at 46 k-points) and 13 s (bands at 60 k-points) on 16 vCPUs.", "r²SCAN single point with band energies (16 atoms, 20 k-points, bands at 15 k-points): 20 s on 4 vCPUs (Intel Xeon).", "r²SCAN+SOC single point with band energies (16 atoms, 20 k-points, with a search for the band edges over many further k-points): 24 s on 16 vCPUs (Intel Xeon).", "Together these used 19 vCPU-minutes."]}}